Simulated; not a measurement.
{"formula": "CoPdP", "space_group": "P4/nmm", "property": "Seebeck coefficient against doping and temperature", "of": {"carriers": "electrons"}, "method": {"name": "Boltzmann equation at a constant relaxation time, on r²SCAN's bands with spin–orbit coupling", "program": "The DFT code and BoltzTraP2 26.3.1", "known_error": "In our tests on six undoped semimetals at 300 K, it had the wrong sign in four, and missed the measured coefficients by 9 to 177 μV/K. In later tests with the DFT code on ScAs and WSi₂, whose bands overlap by over 1 eV, it had the right signs, and missed their small coefficients by up to 7 μV/K. Our only test on a doped crystal whose bands overlap by over 0.1 eV in r²SCAN was Cu₃SbSe₄, which is really a semiconductor, and there it missed measured coefficients by up to 340 μV/K."}, "notes": ["Each mass is that of one parabolic band with as many electrons and the same conductivity or Seebeck coefficient. Those are of the electrons alone, and count the undoped crystal's own among them.", "The values without an axis are for grains of all orientations side by side.", "While one sign of carrier conducts, the coefficient depends on how the relaxation time changes with energy, and not on its length. The second set of values has scattering in proportion to the density of states, which in doped crystals missed measurements by more, nearly always falling short, and sometimes had the wrong sign. Among undoped semimetals it had the measured sign in CoSi, NbP, NbAs, TaAs and ScAs, but on r²SCAN's bands not in Fe₂VAl.", "Doping only moves the Fermi level in the static crystal's bands, which is crude at 10²¹ per cm³. Phonon drag and polarons are left out, and whether the crystal can be so doped or so heated isn't calculated."], "caution": "Some of these results are doubtful; see the notes after them.", "values": {"net_doping_per_cm3": [1e+18, 1e+19, 1e+20, 1e+21], "seebeck_coefficient_microvolt_per_K": {"300 K": [-29, -29, -30, -32], "600 K": [-37, -38, -39, -47], "900 K": [-32, -32, -34, -46]}, "seebeck_coefficient_with_scattering_by_density_of_states_microvolt_per_K": {"300 K": [24, 24, 24, 19], "600 K": [35, 35, 35, 25], "900 K": [29, 29, 29, 23]}, "seebeck_coefficient_by_axis_microvolt_per_K": {"a": {"300 K": [-41, -41, -42, -44], "600 K": [-55, -55, -57, -65], "900 K": [-51, -51, -54, -66]}, "c": {"300 K": [-9, -9, -9, -5], "600 K": [-4, -4, -5, -6], "900 K": [7, 7, 6, 1]}}, "conductivity_over_relaxation_time_1e18_per_ohm_m_s": {"300 K": [120, 120, 120, 150], "600 K": [120, 120, 130, 140], "900 K": [130, 130, 140, 150]}, "conductivity_over_relaxation_time_by_axis_1e18_per_ohm_m_s": {"a": {"300 K": [110, 110, 120, 150], "600 K": [120, 120, 120, 150], "900 K": [130, 130, 140, 160]}, "c": {"300 K": [130, 130, 130, 140], "600 K": [130, 130, 130, 130], "900 K": [130, 130, 130, 130]}}, "undoped_seebeck_coefficient_microvolt_per_K": {"300 K": -29, "600 K": -37, "900 K": -32}, "undoped_seebeck_coefficient_with_scattering_by_density_of_states_microvolt_per_K": {"300 K": 24, "600 K": 35, "900 K": 29}, "undoped_seebeck_coefficient_by_axis_microvolt_per_K": {"a": {"300 K": -41, "600 K": -55, "900 K": -51}, "c": {"300 K": -9, "600 K": -4, "900 K": 7}}, "undoped_conductivity_over_relaxation_time_1e18_per_ohm_m_s": {"300 K": 120, "600 K": 120, "900 K": 130}, "undoped_conductivity_over_relaxation_time_by_axis_1e18_per_ohm_m_s": {"a": {"300 K": 110, "600 K": 120, "900 K": 130}, "c": {"300 K": 130, "600 K": 130, "900 K": 130}}, "undoped_carriers_of_each_sign_per_cm3": {"300 K": 9.9e+20, "600 K": 1.1e+21, "900 K": 1.4e+21}, "fermi_level_above_the_conduction_band_bottom_eV": {"300 K": [0.11, 0.11, 0.12, 0.16], "600 K": [0.09, 0.09, 0.1, 0.14], "900 K": [0.07, 0.07, 0.08, 0.12]}, "conductivity_mass_in_electron_masses": {"300 K": [0.55, 0.56, 0.56, 0.62], "600 K": [0.64, 0.64, 0.64, 0.69], "900 K": [0.72, 0.72, 0.72, 0.75]}, "seebeck_mass_in_electron_masses": {"300 K": [3.3, 3.3, 3.3, 3.5], "600 K": [3.4, 3.4, 3.4, 3.4], "900 K": [3.3, 3.3, 3.3, 3.2]}, "highest_power_factor_over_relaxation_time_1e10_W_per_m_K2_s": {"300 K": 14, "600 K": 31, "900 K": 32}, "doping_at_that_power_factor_per_cm3": {"300 K": 1e+21, "600 K": 1e+21, "900 K": 1e+21}, "seebeck_coefficient_at_that_power_factor_microvolt_per_K": {"300 K": -32, "600 K": -47, "900 K": -46}, "overlap_of_these_bands_eV": 0.61}, "structure": {"origin_choice": 2, "cell": {"a": 3.584, "c": 5.801}, "sites": [["Co", "2a", 0.75, 0.25, 0], ["Pd", "2c", 0.25, 0.25, 0.3808], ["P", "2c", 0.25, 0.25, 0.7806]], "relaxed_in": "r²SCAN", "starting_structure": "a calculated one from the Materials Project"}, "ground_state": {"method": "r²SCAN", "program": "dft", "energy_above_hull_meV_per_atom": 0, "magnetic_order": "none"}, "notes_on_the_results": {"notes": ["The undoped crystal's own electrons and holes change the coefficient by 10 μV/K or more up to 10²¹ per cm³ at 300 K, up to 10²¹ at 600 K and up to 10²¹ at 900 K, and the second set's often at heavier doping and lower temperature too. Those values hang on the overlap, and on giving electrons and holes the same relaxation time. r²SCAN can close a real gap. HSE06 gives these bands no gap.", "The bands have an overlap of 0.61 eV, against an overlap of 0.72 eV without spin–orbit coupling. A narrow gap or an overlap can change much with the method, and these results with it.", "Within 0.3 eV of their bottom, the conduction bands have minima at a point near k = (0.32, 0.32, 0.24) (8 valleys), at Γ (one valley, 0.01 eV higher) and at a point near k = (0.5, 0.5, 0.13) (2 valleys, 0.11 eV higher). Here k is in the reciprocal axes of the conventional cell. Valleys with a barrier of under 15 meV between them count as one.", "BoltzTraP2 interpolated the bands from 822 k-points that symmetry leaves distinct, and misses further points in and around the overlap by about 3 meV.", "If the real crystal has a gap, even HSE06 may leave it too narrow or closed, since the structure was relaxed without one, which can move the bonds that set it.", "The undoped values hang on the overlap, and the coefficient above all on the assumption that electrons and holes have the same relaxation time. At 300, 600 and 900 K the two sets disagree even in its sign, so the bands alone don't settle it.", "The highest power factor is sought among the dopings of 10¹⁷ to 10²¹ per cm³ that give the coefficient the carriers' own sign, and leave the Fermi level within 0.5 eV of the overlap. At 300, 600 and 900 K it is still rising at one of those limits. At 300, 600 and 900 K its coefficient is under 100 μV/K in size, so the carriers' own conduction of heat would leave a poor thermoelectric."]}, "run_times": {"this_property": ["r²SCAN+SOC single point with band energies, 4 runs (6 atoms, 640 k-points): from 11 s (bands at 65 k-points) to 26 s (bands at 286 k-points) on 16 vCPUs (AMD EPYC), summing to 74 s.", "BoltzTraP2, band interpolation and Boltzmann transport (6 atoms, 9 bands, 822 irreducible k-points): 45 s on 4 vCPUs (AMD EPYC).", "BoltzTraP2, band interpolation and search for valleys (6 atoms, 9 bands, 822 irreducible k-points): 32 s on 4 vCPUs (Intel Xeon).", "Together these used 25 vCPU-minutes."]}}